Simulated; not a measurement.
{"material": "amorphous SiO₂/largely crystalline HfO₂ with an oxide layer of 50% Mo and 50% Zr", "family": "dipole layers between amorphous silica and largely crystalline hafnia", "design": {"dopant": "Zr", "codopant": "Mo", "share": 50}, "added_cations_1e14_per_cm2": {"Mo": 3.63, "Zr": 3.63}, "method": "Learned potentials made this structure. NEP89 quenched the two films, and PET-MAD relaxed them, and then, with every mass set to 25 u, melted the middle of the stack at 5000 K, held it at 3200 K for 4.5 ps, cooled it to 1400 K in 9 ps and then to 100 K, and relaxed it. r²SCAN at 500 eV (PAW, Γ point, dipole correction) then relaxed it for up to 12 steps, towards 0.12 eV/Å. Atoms tagged 0 stayed where the potentials put them, and those tagged 2 moved as one body. The undoped stacks' and crystalline oxides' values were calculated beforehand in the DFT code, with the same PAW files. A threshold shift is the vacuum step of a blank, which is the same stack with a layer of HfO₂, less this stack's.", "check_against_measurements": "This method missed its check: for six elements, differences between mean shifts were 0.32 V off, where 0.25 was allowed and predicting no change gives 0.44. That supports a large change's direction, and not its size. The other quantities are unchecked. No measured shift was compared for Mo. No measured shift was compared for Zr.", "limits": "There is no silicon channel, gate metal or fixed charge, and the layer was put at the interface by hand. The potentials have no explicit long-range electrostatics. PET-MAD's energies favour large dipoles more than r²SCAN's do, so it probably exaggerates differences between layers. The slab's free faces can set its gap. The melt's height is fixed by an assumed volume for each oxide, which the added thickness mostly repeats.", "note": "This is one small glass. Its step scatters from glass to glass by 0.6 to 1.2 V, depending on the layer, so only the mean of many is a prediction. A state's shares are as the DFT code divides it among the atoms, and another division would give other shares.", "zero_of_the_shifts": "The blank only adds HfO₂ to HfO₂, which should shift nothing, yet its vacuum step lies 0.26 ± 0.05 V from that of the stack with no layer, for an unknown cause. So the zero of these shifts is unsure by about that much, and those from the blank were mostly more negative than the measured ones. This layer's mean shift is negative from the blank and positive from the stack with no layer, so the calculation doesn't show which way it moves a threshold.", "threshold_shift_of_all_cells_V": {"mean": -0.153, "standard_error": 0.071, "cells": 123, "mean_from_the_stack_with_no_layer": 0.115}, "r2SCAN": {"vacuum_step_hafnia_less_silica_eV": -1.26, "slab_gap_eV": 2.933, "highest_filled_state_shares": {"Si": 0.0, "O": 0.95, "Hf": 0.05, "Mo": 0.0, "Zr": 0.0}, "lowest_empty_state_shares": {"Si": 0.0, "O": 0.38, "Hf": 0.05, "Mo": 0.53, "Zr": 0.03}, "threshold_shift_V": -0.606, "largest_force_left_eV_per_angstrom": 0.092, "dopants": {"Mo": {"effective_coordination_number": 4.01, "oxygen_bond_angstrom": 1.791, "share_of_its_oxygens_on_Si": 0.18, "share_of_its_oxygens_on_Hf": 0.47}, "Zr": {"effective_coordination_number": 6.23, "oxygen_bond_angstrom": 2.133, "share_of_its_oxygens_on_Si": 0.05, "share_of_its_oxygens_on_Hf": 0.86}}, "Si_O_Si_bridges": 44, "oxygens_on_one_Si": 8, "O_O_bonds": 0}, "structure_from_the_learned_potentials": {"cell_angstrom": [10.5, 10.5, 30.0], "elements": "Si O O O O Si O Si O O O O O O O O Si O O O O Si Si O Si Si Si Si O O O O O O O O O Si O O O Si Si O O O Si O Si Si Si Si O O Si O O O O O O O Si Si O O Si Si O Si O O O O O O O Hf O O O O O O Hf Hf Hf Hf Hf Hf Hf O O Hf Hf Hf Hf Hf Hf Hf Hf Hf Hf O O O O O Hf O O O Hf O O Hf O O O O O O O O O O O O O Hf O O Hf O O O O O Hf O O O O O O O Mo O O O O O O Mo O O Mo Zr O O O O O O Mo Zr O O O Zr O Zr", "tags": "0000011001100101111111111000100010000001101111100111010010010100111111102211121211121211122221211111122122122111212211122212221222112222111221121111111111111111111111111111", "positions_angstrom": [[9.438, 1.567, 7.316], [3.667, 6.087, 7.476], [10.252, 8.343, 5.696], [7.912, 2.169, 7.469], [0.241, 3.894, 8.598], [1.993, 10.451, 14.492], [5.964, 3.704, 13.548], [0.986, 3.529, 7.224], [6.335, 0.138, 7.231], [4.487, 5.345, 12.067], [7.67, 1.797, 10.484], [3.45, 8.221, 8.999], [4.907, 9.695, 5.339], [1.884, 2.063, 10.735], [9.073, 8.654, 8.195], [3.001, 7.171, 11.204], [1.379, 6.923, 11.116], [8.421, 2.715, 12.771], [0.862, 6.893, 12.642], [5.379, 0.656, 11.365], [4.919, 9.563, 13.443], [4.574, 6.66, 11.14], [7.152, 2.615, 13.782], [8.036, 7.374, 13.302], [10.184, 4.928, 9.676], [6.342, 1.71, 7.586], [2.511, 9.424, 8.409], [1.383, 8.343, 5.899], [1.935, 0.897, 13.185], [2.467, 2.821, 7.347], [5.47, 8.047, 7.279], [5.261, 2.635, 6.77], [2.306, 8.897, 14.07], [9.355, 0.16, 6.536], [1.267, 4.969, 6.55], [10.402, 2.577, 6.46], [9.43, 6.233, 8.936], [3.481, 10.419, 5.751], [10.253, 1.352, 8.71], [1.698, 10.338, 9.511], [5.087, 6.436, 9.592], [2.72, 5.62, 6.229], [4.845, 3.822, 12.374], [9.289, 3.94, 10.631], [5.608, 1.741, 9.003], [7.287, 9.622, 12.261], [2.072, 2.284, 12.348], [7.583, 8.795, 5.951], [6.082, 9.27, 6.416], [6.058, 1.844, 10.507], [5.992, 10.476, 12.708], [9.437, 7.749, 9.513], [2.229, 6.995, 5.466], [10.094, 1.298, 11.173], [9.071, 9.065, 6.607], [2.196, 9.582, 5.181], [4.882, 6.472, 17.656], [1.453, 8.596, 7.505], [3.56, 4.339, 5.563], [8.276, 7.85, 10.645], [3.37, 10.364, 7.391], [0.416, 7.966, 10.243], [4.518, 7.212, 8.288], [3.714, 2.834, 6.25], [1.483, 5.234, 15.088], [0.996, 5.478, 10.472], [8.928, 2.459, 11.251], [7.353, 8.028, 11.974], [5.282, 9.791, 16.726], [0.751, 1.104, 9.991], [9.376, 4.742, 14.493], [3.457, 1.497, 5.32], [0.265, 9.839, 22.793], [3.77, 2.066, 23.001], [8.965, 3.93, 17.762], [1.244, 9.801, 18.681], [9.2, 9.657, 17.961], [7.268, 0.593, 24.382], [2.707, 8.465, 16.884], [7.264, 9.839, 22.794], [2.05, 0.8, 20.89], [5.521, 3.442, 21.163], [2.127, 3.53, 21.047], [5.516, 7.0, 24.812], [7.188, 4.81, 20.722], [3.768, 0.592, 24.38], [8.854, 2.29, 19.526], [7.311, 10.021, 20.737], [4.397, 8.737, 15.119], [2.017, 8.43, 23.277], [9.017, 3.184, 23.297], [9.015, 4.558, 24.766], [2.018, 1.743, 24.817], [1.256, 7.225, 14.48], [5.517, 8.43, 23.277], [0.377, 10.096, 20.623], [2.212, 2.234, 19.444], [5.494, 2.176, 19.502], [0.105, 0.665, 17.227], [3.734, 4.764, 20.731], [3.789, 10.068, 20.76], [7.266, 5.85, 24.392], [3.766, 5.85, 24.391], [5.529, 8.662, 21.161], [9.016, 6.999, 24.812], [5.515, 9.804, 24.744], [5.479, 5.922, 20.922], [2.014, 4.558, 24.766], [5.518, 3.182, 23.298], [7.235, 0.968, 19.314], [6.883, 8.958, 18.938], [5.495, 0.706, 20.992], [0.266, 5.849, 24.39], [3.302, 6.51, 19.889], [3.765, 4.59, 22.812], [0.268, 0.593, 24.38], [6.607, 4.784, 16.622], [0.236, 1.821, 19.132], [8.181, 7.198, 16.819], [0.266, 4.591, 22.811], [5.516, 4.558, 24.766], [7.267, 4.592, 22.811], [1.949, 8.713, 21.029], [0.267, 2.068, 23.002], [9.02, 9.802, 24.745], [2.015, 6.999, 24.81], [0.698, 10.469, 15.458], [3.767, 7.314, 22.995], [0.266, 7.313, 22.994], [9.017, 8.429, 23.277], [2.041, 1.467, 17.466], [2.167, 5.922, 17.599], [2.019, 3.182, 23.297], [9.018, 1.742, 24.819], [7.266, 7.313, 22.994], [7.269, 2.068, 23.003], [3.881, 4.14, 16.241], [7.02, 3.537, 19.134], [2.07, 7.738, 18.801], [5.52, 1.742, 24.819], [2.018, 9.805, 24.746], [3.928, 8.907, 19.099], [9.019, 8.696, 20.845], [3.762, 9.838, 22.792], [6.212, 7.734, 15.118], [0.181, 7.204, 18.971], [3.608, 5.763, 16.575], [5.554, 3.266, 11.043], [3.346, 0.188, 15.38], [8.719, 1.479, 17.361], [3.878, 3.506, 19.136], [0.237, 2.64, 15.809], [6.125, 1.951, 17.379], [0.336, 3.908, 14.625], [7.97, 9.654, 15.52], [7.765, 2.752, 15.261], [8.037, 7.923, 15.178], [7.2, 10.493, 17.384], [0.896, 3.269, 12.954], [3.867, 0.951, 19.13], [3.521, 6.8, 15.012], [9.113, 0.722, 20.86], [7.488, 6.437, 19.563], [9.975, 7.73, 15.046], [7.464, 3.389, 16.982], [8.856, 7.772, 18.758], [6.48, 1.157, 13.691], [5.806, 7.536, 11.745], [8.814, 3.548, 21.069], [5.43, 7.367, 19.501], [3.493, 2.983, 12.682], [3.302, 10.338, 17.43]]}, "structure_after_r2SCAN": {"cell_angstrom": [10.5, 10.5, 30.0], "elements": "Si O O O O Si O Si O O O O O O O O Si O O O O Si Si O Si Si Si Si O O O O O O O O O Si O O O Si Si O O O Si O Si Si Si Si O O Si O O O O O O O Si Si O O Si Si O Si O O O O O O O Hf O O O O O O Hf Hf Hf Hf Hf Hf Hf O O Hf Hf Hf Hf Hf Hf Hf Hf Hf Hf O O O O O Hf O O O Hf O O Hf O O O O O O O O O O O O O Hf O O Hf O O O O O Hf O O O O O O O Mo O O O O O O Mo O O Mo Zr O O O O O O Mo Zr O O O Zr O Zr", "tags": "0000011001100101111111111000100010000001101111100111010010010100111111102211121211121211122221211111122122122111212211122212221222112222111221121111111111111111111111111111", "positions_angstrom": [[9.438, 1.567, 7.316], [3.667, 6.087, 7.476], [10.252, 8.343, 5.696], [7.912, 2.169, 7.469], [0.241, 3.894, 8.598], [1.983, 10.735, 14.445], [6.051, 3.729, 13.327], [0.986, 3.529, 7.224], [6.335, 0.138, 7.231], [4.564, 5.537, 12.13], [7.699, 2.03, 10.506], [3.45, 8.221, 8.999], [4.907, 9.695, 5.339], [1.889, 2.173, 10.637], [9.073, 8.654, 8.195], [3.012, 7.285, 11.218], [1.4, 7.009, 11.088], [8.571, 2.749, 12.829], [0.869, 7.01, 12.61], [5.403, 1.092, 11.542], [4.95, 9.796, 13.445], [4.596, 6.811, 11.149], [7.248, 2.739, 13.774], [7.999, 7.704, 13.329], [10.246, 4.97, 9.672], [6.342, 1.71, 7.586], [2.511, 9.424, 8.409], [1.383, 8.343, 5.899], [1.938, 1.129, 13.105], [2.467, 2.821, 7.347], [5.47, 8.047, 7.279], [5.261, 2.635, 6.77], [2.274, 9.177, 14.048], [9.355, 0.16, 6.536], [1.267, 4.969, 6.55], [10.402, 2.577, 6.46], [9.43, 6.233, 8.936], [3.481, 10.419, 5.751], [10.253, 1.352, 8.71], [1.719, 10.363, 9.512], [5.097, 6.486, 9.613], [2.72, 5.62, 6.229], [4.902, 3.985, 12.217], [9.407, 4.028, 10.706], [5.657, 1.704, 9.025], [7.251, 9.86, 12.098], [2.113, 2.48, 12.232], [7.583, 8.795, 5.951], [6.082, 9.27, 6.416], [6.093, 2.094, 10.485], [6.041, 10.718, 12.748], [9.429, 7.761, 9.512], [2.229, 6.995, 5.466], [10.13, 1.347, 11.164], [9.071, 9.065, 6.607], [2.196, 9.582, 5.181], [4.89, 6.88, 17.649], [1.453, 8.596, 7.505], [3.56, 4.339, 5.563], [8.278, 7.929, 10.646], [3.37, 10.364, 7.391], [0.409, 8.019, 10.215], [4.518, 7.212, 8.288], [3.714, 2.834, 6.25], [1.49, 5.487, 15.034], [1.075, 5.562, 10.414], [9.013, 2.548, 11.282], [7.339, 8.247, 11.943], [5.296, 10.244, 16.715], [0.773, 1.142, 9.972], [9.412, 5.043, 14.253], [3.457, 1.497, 5.32], [0.236, 10.338, 22.736], [3.741, 2.564, 22.944], [8.938, 4.395, 17.691], [1.313, 10.284, 18.578], [9.23, 10.141, 18.021], [7.24, 1.092, 24.325], [2.792, 8.885, 16.827], [7.235, 10.338, 22.738], [1.974, 1.264, 20.798], [5.497, 3.92, 21.099], [2.113, 3.997, 20.992], [5.487, 7.498, 24.756], [7.16, 5.277, 20.667], [3.739, 1.09, 24.324], [8.849, 2.768, 19.463], [7.291, 10.506, 20.687], [4.411, 9.076, 15.173], [1.988, 8.929, 23.221], [8.988, 3.682, 23.24], [8.986, 5.056, 24.71], [1.989, 2.242, 24.76], [1.267, 7.481, 14.419], [5.488, 8.928, 23.22], [0.352, 10.474, 20.544], [2.174, 2.713, 19.376], [5.468, 2.651, 19.431], [0.104, 1.152, 17.148], [3.712, 5.232, 20.676], [3.745, 10.556, 20.705], [7.237, 6.348, 24.335], [3.737, 6.349, 24.334], [5.508, 9.152, 21.11], [8.987, 7.497, 24.756], [5.486, 10.303, 24.688], [5.451, 6.394, 20.862], [1.986, 5.056, 24.709], [5.489, 3.68, 23.241], [7.22, 1.449, 19.277], [6.891, 9.418, 18.902], [5.466, 1.193, 20.927], [0.237, 6.348, 24.334], [3.276, 6.98, 19.848], [3.736, 5.088, 22.755], [0.239, 1.092, 24.324], [6.625, 5.236, 16.446], [0.221, 2.387, 18.974], [8.312, 7.566, 16.843], [0.237, 5.09, 22.754], [5.487, 5.057, 24.709], [7.238, 5.09, 22.754], [1.955, 9.197, 20.997], [0.238, 2.567, 22.945], [8.991, 10.301, 24.689], [1.986, 7.498, 24.754], [0.712, 10.831, 15.435], [3.738, 7.812, 22.939], [0.237, 7.811, 22.937], [8.988, 8.927, 23.221], [2.052, 1.943, 17.37], [2.134, 6.374, 17.536], [1.99, 3.681, 23.24], [8.989, 2.24, 24.762], [7.237, 7.811, 22.938], [7.24, 2.566, 22.946], [3.884, 4.494, 16.284], [6.998, 4.024, 19.056], [2.096, 8.185, 18.72], [5.491, 2.241, 24.763], [1.989, 10.303, 24.689], [3.911, 9.373, 19.062], [8.978, 9.17, 20.852], [3.733, 10.337, 22.736], [6.256, 8.12, 15.233], [0.203, 7.776, 19.09], [3.626, 6.126, 16.584], [5.535, 3.571, 10.791], [3.345, 0.524, 15.305], [8.69, 1.931, 17.307], [3.853, 3.99, 19.076], [0.182, 2.971, 15.689], [6.101, 2.414, 17.332], [0.353, 4.199, 14.467], [8.064, 10.0, 15.566], [7.766, 3.139, 15.228], [8.076, 8.273, 15.204], [7.197, 10.952, 17.345], [0.99, 3.522, 12.837], [3.834, 1.43, 19.078], [3.548, 7.119, 15.013], [9.146, 1.191, 20.761], [7.484, 6.919, 19.557], [10.018, 8.048, 14.984], [7.441, 3.846, 16.92], [8.858, 8.236, 18.756], [6.657, 1.242, 13.845], [5.796, 7.751, 11.704], [8.783, 4.027, 21.005], [5.419, 7.845, 19.468], [3.548, 3.153, 12.511], [3.282, 10.808, 17.376]]}, "run_times": ["melt and quench of 2 cells with the learned potential PET-MAD, 64 runs (172 atoms): 2,144 to 6,633 s each on 4 vCPUs (AMD EPYC, Intel Xeon).", "r²SCAN relaxation, 127 runs (172 atoms): 118 to 975 s each on 16 vCPUs (AMD EPYC, Intel Xeon).", "HSE06 single point, 4 runs (172 atoms): 532 to 841 s each on 16 vCPUs (AMD EPYC)."]}